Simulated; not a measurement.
{"property": "formation energy and charge levels of a defect in a 2D semiconductor or insulator", "host": "monolayer MoS₂ (2H) under 2% biaxial compression", "formula": "MoS2", "defect": "an adatom of Al", "symbol": "Al_ad", "series": ["Adatoms on monolayer MoS₂ under 2% biaxial compression, with what is put in changing", "Al_ad in monolayer MoS₂, with the biaxial strain changing"], "method": "Plane-wave PAW DFT in our DFT code, on a free-standing monolayer that repeats only in its plane, with no symmetry and no vibrations. r²SCAN+rVV10 made 77 rough relaxations in a cell of 48 sites at one k-point, from different sites, remade bonds, random moves and net spins, and from the lowest neutral shapes among 120 relaxations in a learned potential. The search had no starts from the learned potential PET-MAD. In 3,051 other cases its starts gave a neutral form over 0.1 eV (4% of a typical gap) below the other first starts' in 1.0%, and such a form of another defect in 2.4%. That test covered only neutral states. r²SCAN+rVV10 relaxed the lowest few at each charge in the main cell of 108 sites at Γ, and HSE06, which has no dispersion here, relaxed the lowest few of those, and each charge's shape at the next. r²SCAN+rVV10 also tried HSE06's lowest. rev-vdW-DF2 relaxed only r²SCAN+rVV10's lowest, or failing that HSE06's. Each of these three functionals has its own lattice, which is strained and held. Forces were brought under 0.025 eV/Å. The charges from −2 to +2 were tried. The screened hybrid is a single point on HSE06's structure. It is r²SCAN with a share of exact exchange that follows the sheet's calculated screening, from 6% at short range to 100% at long range. Spin–orbit coupling is only in the values that name it, which are single points with any moment along the normal. Each listed charge's lowest state in the main cell was tested by our DFT code's search for lower electronic states. A charged cell is corrected to a lone defect by our own form of the dielectric-slab correction (after Komsa and others, Phys. Rev. X 4, 031044), with r²SCAN+rVV10's static polarisabilities and the far atoms' potentials.", "lab_check_and_known_error": "This kind missed its lab check for levels, sites and ionisation energies, and passed it for the type of doping. The levels were measured by tunnelling in Mo and W dichalcogenides on substrates, while these sheets are free, and are themselves uncertain by 0.1 to 0.35 eV. With spin–orbit shifts added, HSE06's one-electron levels missed 21 measured depths by 0.30 eV on average (14% of the gap, against a mark of 10%), mostly by being shallower, and ordered 87% of clearly different pairs rightly. Its charge transition levels missed 12 by 0.29 eV (15%), the screened hybrid's by 0.27 (14%), and both ordered only 55% rightly. HSE06 had the measured type of doping in 24 of 26 cases, and the site, shape or spin in 10 of 14, some of them measured on thicker crystals, and two hosts' ionisation energies missed by 3% on average. Before doubtful measurements were set aside those were 25 of 29, 10 of 15 and, for three hosts, 6%. No formation energy was checked against a measurement. In r²SCAN+rVV10, and mostly in Mo and W dichalcogenides, a cell about twice as large moved formation energies and levels by 0.02 eV on average (under 1% of the mean energy or gap), though a shallow carrier's can move by 0.2. In that functional VASP repeated 49 formation energies to 0.02 eV on average (0.7% of their mean size), and 99 levels to under 0.01 eV (0.3% of the gap). In 59 cases from across this kind, a search with three times the starts found an HSE06 state that was over 0.1 eV lower (4% of a typical gap) at 10 of 195 charges, by up to 0.85 eV, though at none in a Mo or W dichalcogenide.", "definitions": "A defect counts as named while its guests stay near their sites and no other atom leaves its own by most of a bond. Other defects of the same atoms, such as swaps, weren't searched in full. Charge transition levels are thermodynamic, between the lowest shapes and spins found at each charge, and include the weakly screened energy of charging a sheet in vacuum. Of the band gaps, only the screened hybrid's and G₀W₀'s have that energy too, so a level just beyond another method's edge (a negative depth) can be inside a free sheet's gap. The screened hybrid's depths can be a few tenths of an eV too large, as its gap is mostly wider than G₀W₀'s and lacks spin–orbit coupling. A substrate or a dielectric would narrow the gap, and make donors and acceptors shallower. A carrier spreads over the cell if its mean weight on the outer half of the atoms is over 60% of that on all. A charge that is only such a carrier isn't counted, and a method that doesn't hold a charge has no value for its levels. A defect that is positive at mid-gap acts as a donor, and one that is negative as an acceptor, while a neutral one may still be a deep trap. There two charges are given where a level lies within 0.1 eV, and a neutral defect's spread carrier counts as given up. The screening length is 2π times the in-plane polarisability. One-electron levels are Kohn–Sham eigenvalues above that method's valence band, aligned by the far atoms with no charge correction. They're among the ten bands on either side of the last filled one, less those that spread over the cell. Without spin or spin–orbit coupling each holds two electrons. HSE06's solid reservoirs have r²SCAN+rVV10's cells, which are scaled to its own minimum unless they hold layers, chains or molecules. In a limit that is rich in one of the host's elements, the monolayer sets the other's, and no further compound is considered. A method in which the monolayer is unstable against its elements has no such limits. Heights count from the bent sheet, and nearest atoms are in Å from the defect's middle, with z along the normal. Moments are Hirshfeld's. A small v is a vacancy.", "notes": ["In r²SCAN+rVV10 the level to the charge +2 lies well inside the valence band, and isn't listed.", "At the charge -2, r²SCAN+rVV10 didn't hold a further electron at the defect."], "host_values": {"lattice_constants_Å": {"HSE06": [3.087], "r²SCAN+rVV10": [3.109], "rev-vdW-DF2": [3.107]}, "bonds_in_HSE06_Å": {"Mo–S": [2.37]}, "band_gap_eV": {"HSE06": 2.5, "screened hybrid": 3.01, "r²SCAN+rVV10": 2.03, "rev-vdW-DF2": 1.81, "r²SCAN+rVV10 with spin–orbit coupling": 1.92}, "valence_band_from_the_vacuum_eV": {"HSE06": -6.28, "screened hybrid": -6.58, "r²SCAN+rVV10": -6.1, "rev-vdW-DF2": -6.07, "r²SCAN+rVV10 with spin–orbit coupling": -6.03}, "static_screening_length_in_r²SCAN+rVV10_Å": 41.1, "formation_energy_eV_per_formula_unit": {"HSE06": -2.88, "r²SCAN+rVV10": -2.73, "rev-vdW-DF2": -2.64}}, "formation_energy_when_neutral_eV": {"from fcc Al": {"HSE06": 2.3, "r²SCAN+rVV10": 2.24, "rev-vdW-DF2": 1.79}}, "energy_released_as_the_free_neutral_atom_joins_the_sheet_eV": {"HSE06": 1.13, "r²SCAN+rVV10": 1.5, "rev-vdW-DF2": 1.56}, "charge_with_the_Fermi_level_at_mid_gap": {"HSE06": "+1", "screened hybrid": "+1", "r²SCAN+rVV10": "+1", "rev-vdW-DF2": "+1"}, "charges_stable_within_the_gap": {"HSE06": [1, 0], "screened hybrid": [1, 0, -1]}, "charge_transition_levels": [{"transition": "(+1/0)", "from_the_vacuum_eV": {"HSE06": -4.48, "screened hybrid": -4.58, "r²SCAN+rVV10": -4.66, "rev-vdW-DF2": -4.81, "r²SCAN+rVV10 with spin–orbit coupling": -4.67}, "above_the_valence_band_eV": {"HSE06": 1.81, "screened hybrid": 2.0, "r²SCAN+rVV10": 1.44, "rev-vdW-DF2": 1.26, "r²SCAN+rVV10 with spin–orbit coupling": 1.36}, "below_the_conduction_band_eV": {"HSE06": 0.69, "screened hybrid": 1.02, "r²SCAN+rVV10": 0.59, "rev-vdW-DF2": 0.55, "r²SCAN+rVV10 with spin–orbit coupling": 0.56}}, {"transition": "(0/-1)", "from_the_vacuum_eV": {"HSE06": -3.67, "screened hybrid": -3.78, "r²SCAN+rVV10": -3.88, "rev-vdW-DF2": -4.05, "r²SCAN+rVV10 with spin–orbit coupling": -3.88}, "above_the_valence_band_eV": {"HSE06": 2.62, "screened hybrid": 2.8, "r²SCAN+rVV10": 2.22, "rev-vdW-DF2": 2.02, "r²SCAN+rVV10 with spin–orbit coupling": 2.15}, "below_the_conduction_band_eV": {"HSE06": -0.12, "screened hybrid": 0.21, "r²SCAN+rVV10": -0.19, "rev-vdW-DF2": -0.21, "r²SCAN+rVV10 with spin–orbit coupling": -0.22}}], "agreement_of_the_methods": "HSE06, r²SCAN+rVV10 and rev-vdW-DF2 agree on the sign of the formation energy from the elements, and span 0.51 eV, or 22% of the largest. HSE06, screened hybrid, r²SCAN+rVV10 and rev-vdW-DF2 agree on its charge at mid-gap. From the vacuum, the 4 functionals' (+1/0) levels span 0.33 eV, or 13% of HSE06's gap. From the vacuum, the 4 functionals' (0/-1) levels span 0.38 eV, or 15% of HSE06's gap.", "states": [{"charge": 1, "method": "HSE06", "net_spin_μB": 0, "structure": "One Al lies 1.93 Å beyond the sheet's outer plane of atoms, in line with a site of Mo along the normal, with 3 S at 2.64 Å and 1 Mo at 3.46 Å.", "Bader_charges_e": ["Al +0.98"], "one_electron_levels_in_the_gap_eV": {"HSE06": ["2.32 (×2): empty, 48% on Mo, 46% on S, 6% on Al", "2.40: empty, 58% on Mo, 35% on S, 7% on Al"], "r²SCAN+rVV10 with spin–orbit coupling": ["1.77 (×4): empty", "1.90 (×2): empty"]}, "charge_correction_eV": 0.9, "nearest_atoms": ["Al 0.00 0.00 3.54", "S 0.00 1.82 1.62", "S 1.58 -0.91 1.62", "S -1.58 -0.91 1.62", "Mo 0.00 0.00 0.07"], "next_states_found": [{"higher_by_eV": {"HSE06": 0.21}, "net_spin_μB": 0, "structure": "One Al lies 2.04 Å beyond the sheet's outer plane of atoms, in a hollow, with 3 S at 2.71 Å."}]}, {"charge": 0, "method": "HSE06", "net_spin_μB": 1, "structure": "One Al lies 1.87 Å beyond the sheet's outer plane of atoms, in line with a site of Mo along the normal, with 3 S at 2.46, 2.65 and 2.67 Å.", "largest_moments_μB": ["Mo 0.25", "Mo 0.24", "Mo -0.09", "S 0.07", "Al 0.07", "Mo 0.05"], "Bader_charges_e": ["Al +0.94"], "one_electron_levels_in_the_gap_eV": {"HSE06": ["1.94: up, filled, 51% on Mo, 42% on S, 7% on Al"], "r²SCAN+rVV10 with spin–orbit coupling": ["1.68: filled"]}, "nearest_atoms": ["Al 0.00 0.00 3.48", "S -1.41 -0.84 1.65", "S 0.16 1.88 1.63", "S 1.73 -0.85 1.63", "Mo 0.16 0.06 0.07"]}, {"charge": -1, "method": "HSE06", "net_spin_μB": 0, "structure": "One Al lies 1.86 Å beyond the sheet's outer plane of atoms, bridging two atoms, with 2 S at 2.47 Å.", "Bader_charges_e": ["Al +0.88"], "one_electron_levels_in_the_gap_eV": {"HSE06": ["2.00: filled, 49% on Mo, 44% on S, 7% on Al"], "r²SCAN+rVV10 with spin–orbit coupling": ["1.70 (×2): filled"]}, "charge_correction_eV": 0.78, "nearest_atoms": ["Al 0.00 0.00 3.46", "S -1.25 -1.09 1.64", "S 0.32 1.63 1.64", "S 1.87 -1.08 1.64", "Mo 0.33 -0.19 0.06", "S -2.78 1.60 1.68"], "next_states_found": [{"higher_by_eV": {"HSE06": 0.07}, "net_spin_μB": 2, "structure": "One Al lies 1.81 Å beyond the sheet's outer plane of atoms, in line with a site of Mo along the normal, with 3 S at 2.53 Å."}]}], "run_times": ["r²SCAN+rVV10 single point in our DFT code (48 atoms): 12 s on 4 vCPUs (AMD EPYC).", "r²SCAN+rVV10 rough relaxations of the search, up to eight in turn, in our DFT code, 15 runs (49 atoms): 104 to 5,271 s each on 4 vCPUs (AMD EPYC 9755).", "relaxations with a learned potential, and not DFT (49 atoms): 2 s on one shared H100.", "r²SCAN+rVV10 single point in our DFT code, 5 runs (108 to 109 atoms): 25 to 79 s each on 16 vCPUs (AMD EPYC, AMD EPYC 9755, Intel Xeon 6975P-C).", "r²SCAN+rVV10 relaxation in our DFT code, 10 runs (109 atoms): 64 to 331 s each on 16 vCPUs (AMD EPYC 9755).", "HSE06 single point in our DFT code (108 atoms): 11 s on one H200.", "HSE06 relaxation in our DFT code, 9 runs (109 atoms): 10 to 24 s each on one H100.", "HSE06 search for a lower electronic state in our DFT code, 4 runs (109 atoms): 32 to 56 s each on one H100.", "r²SCAN+rVV10 search for a lower electronic state in our DFT code, 3 runs (109 atoms): 283 to 474 s each on 16 vCPUs (AMD EPYC 9755).", "screened hybrid single point in our DFT code (108 atoms): 22 s on one H200.", "screened hybrid single point with a search for a lower electronic state in our DFT code, 3 runs (109 atoms): 30 to 79 s each on one H100.", "rev-vdW-DF2 single point in our DFT code (108 atoms): 20 s on 16 vCPUs (AMD EPYC).", "rev-vdW-DF2 relaxation with a search for a lower electronic state in our DFT code, 3 runs (109 atoms): 75 to 196 s each on 16 vCPUs (AMD EPYC 9755, Intel Xeon 6975P-C).", "r²SCAN+rVV10 spin–orbit single point in our DFT code (108 atoms): 13 s on one H200.", "r²SCAN+rVV10 spin–orbit single point with a search for a lower electronic state in our DFT code, 3 runs (109 atoms): 16 to 30 s each on one H100."]}